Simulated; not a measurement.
{"formula": "K2CrO4", "space_group": "Pnma", "property": "the electronic and static permittivities, Born charges and optical vibrations at Γ", "method": {"name": "the dielectric response, starting from the crystal as relaxed in PBE+D3", "program": "our DFT code", "run_in": "PBE+D3", "as_run": ["Our DFT code calculated the response to a field and the vibrations at Γ by perturbation theory in PBE+D3, for the relaxed crystal."], "by_quantity": ["birefringence: PBE+D3, of the electrons alone, at long wavelengths; in size", "refractive index: PBE+D3, of the electrons alone, at long wavelengths"], "in_general": "Perturbation theory gives the electronic permittivity and, except in most magnets, the Born charges. Where it can't take the ground state's functional, another stands in. Harmonic vibrations give the ions' part. Against measurements, r²SCAN's electronic permittivity was typically 5% off (HSE06's 2%), at worst 31% high or 66% low, and the top frequency 3%. Across 120 crystals, r²SCAN's static permittivity was typically 4% off below 20, and 21% above. Our DFT code gives the electrons' response and force constants. A repeat uses VASP. Our own scripts take slopes where runs give only forces or Berry phases, impose symmetry and sum rules, find the modes, and apply Gonze and Lee's formulas."}, "notes": ["Our DFT code calculated the response to a field and the vibrations at Γ by perturbation theory in PBE+D3, for the relaxed crystal."], "caution": "Some of these results are doubtful; see the notes after them.", "structure": {"cell": {"a": 7.657, "b": 5.905, "c": 10.4}, "sites": [["K", "4c", 0.0109, 0.25, 0.1982], ["K", "4c", 0.3356, 0.25, 0.9166], ["Cr", "4c", 0.2717, 0.25, 0.5789], ["O", "4c", 0.1972, 0.25, 0.4291], ["O", "4c", 0.4868, 0.25, 0.5797], ["O", "8d", 0.1976, 0.0216, 0.653]], "relaxed_in": "PBE+D3", "starting_structure": "a measured one from the Crystallography Open Database"}, "values": {"electronic_permittivity": 2.78, "static_permittivity": 7.9, "refractive_index": 1.668, "birefringence": 0.018, "lowest_optical_vibration_at_Γ_in_cm⁻¹": 14, "highest_vibration_at_Γ_without_the_longitudinal_shift_in_cm⁻¹": 945, "highest_vibration_at_Γ_with_the_longitudinal_shift_in_cm⁻¹": 962}, "notes_on_the_results": {"notes": ["Electronic permittivity ε∞, with the ions held: 2.80 along a, 2.80 along b and 2.74 along c, with a mean of 2.78. Well below the gap and above the vibrations, the mean gives a refractive index of 1.668, and the birefringence is 0.018.", "Born charges in e, as means over directions: K1 +1.32, K2 +1.22 (principal values +1.08, +1.17 and +1.40), Cr +2.59, O1 −1.30 (principal values −2.44, −0.73 and −0.71), O2 −1.24 (principal values −2.55, −0.61 and −0.57), O3 −1.30 (principal values −2.52, −0.71 and −0.66).", "Static permittivity, with the ions free and the cell held: 5.80 along a, 9.73 along b and 8.06 along c, with a mean of 7.86. Of the 5.08 that the ions add to the mean, 1.04 comes from the vibration at 104 cm⁻¹ (kinetic energy 68% K and 23% O), 0.75 from that at 92 cm⁻¹ (74% K, 16% O and 10% Cr) and 0.68 from that at 45 cm⁻¹ (93% O). The polar vibrations' mean frequency, weighted by what each adds and taken over inverse squares, is 85 cm⁻¹.", "Optical vibrations at Γ, without the longitudinal shift, run from 14 to 945 cm⁻¹, and number 81. The lowest one's kinetic energy is 58% O, 29% K and 13% Cr, and the highest one's 69% O and 31% Cr. With the field that a long polar wave brings, the highest frequency in any direction is 962 cm⁻¹.", "The lowest frequency is too near zero to tell whether the crystal would distort, since for such a vibration a real one under 20 cm⁻¹ can't be told from an imaginary one."], "on_the_method": {"caveats": ["The lowest frequency is too near zero to tell whether the crystal would distort, since for such a vibration a real one under 20 cm⁻¹ can't be told from an imaginary one."]}}, "run_times": {"this_calculation": ["Our DFT code, PBE+D3 DFPT Γ-point phonons, permittivity and Born charges with their ground state (28 atoms, 36 k-points, 144-point k-mesh for the field's response in a reduced basis): 7.2 min on 16 vCPUs (AMD EPYC)."]}}